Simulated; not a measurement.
{"formula": "RbCaRu2O8", "space_group": "P-3m1", "property": "magnetic ground state among collinear orders", "method": {"name": "r²SCAN", "program": "dft", "known_error": "On oxides and halides that come out as metals without a U in our tests, it told rightly whether a magnet has a net moment or is an antiferromagnet in 25 of 44, and gave moments to 32 of 38 that have no magnetic order. Its competing phases and elements may have used any of our builds. Put on one zero, their energies agreed within 0.13 meV per atom in nine of ten, but about one magnetic run in fifty ended in another state."}, "notes": ["The moments are spins alone, and a site's is that within a sphere whose radius is about 0.4 of its atom's shortest bond. That holds only a third to three quarters of a 4d or 5d ion's spin.", "A label such as O1 counts that element's sites, in the structure's order.", "The polarisation is averaged over about 0.1 eV.", "Without a U, r²SCAN can turn an insulating oxide or halide with moments into a metal.", "r²SCAN can give a metal moments that are too large, or that the real one lacks, and can choose the wrong order."], "caution": "Some of these results are doubtful; see the notes after them.", "values": {"magnetic_order": "ferromagnetic", "kind_of_order_is_decided_in_this_method": false, "net_moment_μB_per_formula_unit": 3.0, "magnetisation_T": 0.15, "site_moments_μB": {"Ru": 0.58, "O1": 0.16, "O2": 0.12}, "spin_polarisation_at_fermi_level_percent": 100, "whole_band_gap_of_the_insulating_spin_eV": 3.04, "list_of_orders": [{"order": "parallel spins", "energy_meV_per_magnetic_atom": 0}, {"order": "spins opposed in all of the Ru–Ru pairs at 5.03 Å and none at 5.37 Å", "energy_meV_per_magnetic_atom": 1.6}, {"order": "spins opposed in none of the Ru–Ru pairs at 5.03 Å and all at 5.37 Å", "energy_meV_per_magnetic_atom": 6.7}, {"order": "spins opposed in 1/6 of the Ru–Ru pairs at 5.03 Å and 1/3 at 5.37 Å", "energy_meV_per_magnetic_atom": 9.2}]}, "structure": {"cell": {"a": 5.903, "c": 7.844}, "sites": [["Rb", "1a", 0, 0, 0], ["Ca", "1b", 0, 0, 0.5], ["Ru", "2d", "1/3", "2/3", 0.2354], ["O", "2d", "1/3", "2/3", 0.0157], ["O", "6i", 0.1721, 0.8279, 0.3097]], "relaxed_in": "r²SCAN", "starting_structure": "a calculated one from the Alexandria database"}, "ground_state": {"method": "r²SCAN", "program": "dft", "energy_above_hull_meV_per_atom": 66}, "notes_on_the_results": {"notes": ["By their coarse meshes of k-points, the list's energies can be several meV off.", "The magnetic order is undecided, since the lowest states are too close to rank with confidence. One of them has opposed spins and no net moment, and the values are for another.", "This is the lowest state found from 12 collinear starts. The list's distances and energies, per Ru, are from rougher runs with fewer k-points, on the structure relaxed from parallel spins. The list leaves out further states, from +10.0 up.", "The ground state's Fermi level lies about 0.1 eV below a gap of about 0.7 eV, with 1 hole between them for every 12 atoms. It is a half-metal, with its gap in the minority spin.", "The ground state leaves out spin–orbit coupling, which is strong on Ru, and can change or remove the moments, and with them the order and any gap."]}}